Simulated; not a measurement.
{"material": "amorphous Si₃N₄", "defect": "Zn in place of Si", "method": "These results are calculated by density functional theory, in the hybrid HSE06 unless a key names another functional. The film is modelled by 6 periodic cells, with no surface, which were chosen from 32 for a low energy, a wide gap and few dangling bonds. First learned NEP potentials quenched them from the melt at about 20 K/ps and a chosen density, with springs against gas molecules, and the learned PET-MAD-S 1.6 annealed those. r²SCAN then aged each by keeping whichever of over 100 local disturbances lowered it, and r²SCAN+rVV10 relaxed it to zero stress. Plain r²SCAN then relaxed its atoms once more. Each site is a random Si atom of a cell. The film only relaxes about the defect, and isn't melted or annealed with it, so an impurity that was there during growth may be bonded otherwise. Our plane-wave PAW DFT code relaxed each charge at fixed volume and spin, first in r²SCAN (500 eV) from distorted starts and from the neighbouring charges' structures, and then in HSE06 (450 eV) from the best of those, at Γ. Spin–orbit coupling and zero-point motion are left out. Charged cells have Kumagai and Oba's correction, and vertical levels that of Gake et al., both in our own code, with the film's dielectric constants from perturbation theory in r²SCAN, at Γ in one to three of its cells.", "known_error": "In our tests, mostly on vacancies, H and main-group guests in oxides and nitrides, a site's thermodynamic level in HSE06 moved by 0.05 eV in VASP at the same structures (root mean square), by 0.2 in a cell four times as large, and by 0.2 with 60% more starts, which moved a mean of six sites by 0.1. Most hardly moved, and a few by 1 eV or more. Those starts moved HSE06's vertical levels by 0.4 eV, and formation energies in both HSE06 and r²SCAN by 0.2, apart from two sites in Si₃N₄. Where we compared them, HSE06's gaps of such cells lay from about 1.5 eV under measured ones (SiO₂ and AlN) to about 1 over (Nb₂O₅), so whether a level near an edge is in a real film's gap isn't settled.", "check_against_measurements": "We found no measured level of an identified defect in an amorphous nitride. In HSE06, eleven vertical levels in amorphous oxides were 0.9 eV from measured absorption, photoemission and detrapping energies (root mean square), which misses our bar of 0.6, though an absorption also has the attraction that these leave out. The error in a change was 1.2 eV, against 2.1 for predicting none. HSE06's thermodynamic levels in two silicate glasses failed against redox potentials in melts: under 80% of pairs were in order, and changes were worse than predicting none. A melt compensates each charge and these cells don't, and the errors follow the defect's charge, by about 1 eV for each unit.", "warnings": [], "definitions": "A level is the Fermi level at which two relaxed charges are equal in energy, whatever barrier lies between them. A vertical level keeps the atoms of its first charge, and has no attraction between electron and hole. Each method's edges are its own highest filled and lowest empty levels of the same cell with nothing added. They can be tail states, and they and the film's own traps can lie on the miscoordinated atoms that a fast quench leaves. U is the level at which a charge gains an electron less that at which it loses one. It is given only at sites where every carrier is on or beside the defect, and the spin on the Zn changes in both steps with no bond between anions made or broken, so its mean needn't be the difference of the mean levels. A carrier counts as spread if under about half of it lies in a sphere of 15 atoms' volume. So small a cell can't hold a shallow, hydrogen-like state. A state with no unpaired electron is spin-restricted. Each method has its own state of each charge, which is the lowest that it found, except that one with a spread carrier has to be 0.7 eV lower to count, and one with a carrier trapped elsewhere 0.5 eV. Charges that weren't tried can be lower, as the film itself can trap further carriers. A bond is any contact within 0.45 Å of the covalent radii's sum that no third atom bridges at over 80°. Formation energies have the Fermi level at the method's own valence edge, and exchange atoms with hcp Zn and Si. They leave out what the glass itself gained, where undoing the defect shows a gain. If the Zn held all the change, its formal valence would be the charge plus 4.", "charges_tried": ["0", "−1", "−2"], "sites": 6, "levels": [{"charges": "0/−1", "above_valence_edge_in_hse06_ev": {"mean": 0.87, "standard_deviation": 0.23, "sites": 6}, "below_conduction_edge_in_hse06_ev": {"mean": 3.34, "standard_deviation": 0.24, "sites": 6}, "above_valence_edge_by_site_in_hse06_ev": [1.22, 0.79, 1.08, 0.61, 0.72, 0.82], "above_valence_edge_where_all_carriers_are_on_or_beside_the_defect_in_hse06_ev": {"mean": 0.77, "standard_deviation": 0.07, "sites": 2}, "above_valence_edge_in_r2scan_ev": {"mean": 0.09, "standard_deviation": 0.23, "sites": 6}, "notes_on_hse06": ["At 3 of the 6 sites a carrier lies mainly on the film's atoms beyond the defect's first neighbours at charge 0, in a trap that the film has anyway or that the defect made.", "At 2 of the 6 sites the spin changes on the atoms beside the Zn, and hardly on the Zn itself.", "At 1 of the 6 sites a carrier lies mainly on the film's atoms beyond the defect's first neighbours at charge −1, in a trap that the film has anyway or that the defect made."]}, {"charges": "−1/−2", "above_valence_edge_in_hse06_ev": {"mean": 1.06, "standard_deviation": 0.29, "sites": 6}, "below_conduction_edge_in_hse06_ev": {"mean": 3.15, "standard_deviation": 0.38, "sites": 6}, "above_valence_edge_by_site_in_hse06_ev": [1.15, 0.86, 1.29, 0.6, 1.39, 1.07], "above_valence_edge_where_all_carriers_are_on_or_beside_the_defect_in_hse06_ev": {"mean": 1.02, "standard_deviation": 0.3, "sites": 5}, "above_valence_edge_in_r2scan_ev": {"mean": 0.65, "standard_deviation": 0.22, "sites": 6}, "notes_on_hse06": ["At 5 of the 6 sites the spin changes on the atoms beside the Zn, and hardly on the Zn itself.", "At 1 of the 6 sites a carrier lies mainly on the film's atoms beyond the defect's first neighbours at charge −1, in a trap that the film has anyway or that the defect made."]}, {"charges": "0/−2", "above_valence_edge_in_hse06_ev": {"mean": 0.97, "standard_deviation": 0.22, "sites": 6}, "below_conduction_edge_in_hse06_ev": {"mean": 3.24, "standard_deviation": 0.29, "sites": 6}, "above_valence_edge_by_site_in_hse06_ev": [1.18, 0.83, 1.19, 0.61, 1.06, 0.94], "above_valence_edge_where_all_carriers_are_on_or_beside_the_defect_in_hse06_ev": {"mean": 1.06, "standard_deviation": 0.12, "sites": 3}, "above_valence_edge_in_r2scan_ev": {"mean": 0.37, "standard_deviation": 0.16, "sites": 6}, "notes_on_hse06": ["At 3 of the 6 sites a carrier lies mainly on the film's atoms beyond the defect's first neighbours at charge 0, in a trap that the film has anyway or that the defect made."]}], "vertical_levels": [{"from_charge": "0", "to_charge": "−1", "above_valence_edge_in_hse06_ev": {"mean": 1.22, "sites": 1}, "below_conduction_edge_in_hse06_ev": {"mean": 2.69, "sites": 1}, "above_valence_edge_by_site_in_hse06_ev": [null, null, null, null, null, 1.22], "notes_on_hse06": ["At 5 of the 6 sites there is no value, as a carrier lay away from the defect, the orbital nearest the gap wasn't the defect's, the changed state wasn't found on it, or a calculation failed. The mean leaves such sites out."]}, {"from_charge": "−1", "to_charge": "−2", "above_valence_edge_in_hse06_ev": {"mean": 1.89, "standard_deviation": 0.38, "sites": 5}, "below_conduction_edge_in_hse06_ev": {"mean": 2.32, "standard_deviation": 0.42, "sites": 5}, "above_valence_edge_by_site_in_hse06_ev": [2.15, 1.77, null, 1.41, 2.38, 1.75], "notes_on_hse06": ["At 1 of the 6 sites there is no value, as a carrier lay away from the defect, the orbital nearest the gap wasn't the defect's, the changed state wasn't found on it, or a calculation failed. The mean leaves such sites out."]}], "states_in_hse06": [{"charge": "0", "sites_by_where_its_carriers_lie": {"some trapped elsewhere in the film": 3, "on or beside the defect": 3}, "sites_where_it_is_the_lowest_of_the_charges_tried_somewhere_in_the_gap": 6, "sites_by_unpaired_electrons": {"0": 4, "2": 2}, "sites_by_element_with_most_spin": {"N": 2}, "sites_with_a_new_bond_between_anions": {"N–N": 4}, "the_guests_spin_and_bonds_are_of": "the 3 of these sites with no carrier elsewhere", "spin_on_the_added_Zn_where_the_state_has_unpaired_electrons": {"mean": 0.09, "sites": 1}, "bonds_of_the_added_Zn": {"N": {"mean_number": 4.0, "mean_length_angstrom": 1.97}}, "formation_energy_in_r2scan_ev": {"mean": 4.98, "standard_deviation": 1.1, "sites": 6}}, {"charge": "−1", "sites_by_where_its_carriers_lie": {"on or beside the defect": 5, "some trapped elsewhere in the film": 1}, "sites_where_it_is_the_lowest_of_the_charges_tried_somewhere_in_the_gap": 4, "sites_by_unpaired_electrons": {"1": 6}, "sites_by_element_with_most_spin": {"N": 6}, "the_guests_spin_and_bonds_are_of": "the 5 of these sites with no carrier elsewhere", "spin_on_the_added_Zn_where_the_state_has_unpaired_electrons": {"mean": 0.01, "standard_deviation": 0.01, "sites": 5}, "bonds_of_the_added_Zn": {"N": {"mean_number": 3.8, "mean_length_angstrom": 1.96}}, "formation_energy_in_r2scan_ev": {"mean": 5.07, "standard_deviation": 1.07, "sites": 6}}, {"charge": "−2", "sites_where_it_is_the_lowest_of_the_charges_tried_somewhere_in_the_gap": 6, "sites_by_unpaired_electrons": {"0": 6}, "bonds_of_the_added_Zn": {"N": {"mean_number": 3.8, "mean_length_angstrom": 1.98}}, "formation_energy_in_r2scan_ev": {"mean": 5.72, "standard_deviation": 1.07, "sites": 6}}], "film": {"cells": 6, "atoms_in_a_cell": {"N": 64, "Si": 48}, "atoms_of_all_its_cells_by_number_of_bonds_in_r2scan": {"N": {"2": 9, "3": 355, "4": 20}, "Si": {"4": 277, "5": 11}}, "density_in_r2scan_rvv10_g_per_cm3": 3.07, "static_dielectric_constant_in_r2scan": 8.51, "electronic_dielectric_constant_in_r2scan": 4.21, "gap_in_hse06_ev": 4.21, "gap_in_r2scan_ev": 3.29, "cells_found_to_trap_one_hole_stably_with_nothing_added_in_hse06": "6 of 6", "level_of_that_hole_above_valence_edge_in_hse06_ev": {"mean": 0.37, "standard_deviation": 0.08, "sites": 6}, "cells_found_to_trap_one_electron_stably_with_nothing_added_in_hse06": "6 of 6", "level_of_that_electron_above_valence_edge_in_hse06_ev": {"mean": 3.05, "standard_deviation": 0.23, "sites": 6}}, "run_times": ["a batch of r²SCAN relaxations in our DFT code, 67 runs (112 atoms): 10 to 507 s each on 16 vCPUs (AMD EPYC, Intel Xeon).", "a batch of HSE06 relaxations in our DFT code, 38 runs (112 atoms): 22 to 599 s each on 16 vCPUs (AMD EPYC, Intel Xeon).", "a batch of HSE06 single points in our DFT code, 5 runs (112 atoms): 25 to 85 s each on 16 vCPUs (AMD EPYC)."]}